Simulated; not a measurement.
{"formula": "Sc6FeBi2", "space_group": "P-62m", "property": "optical response and colour of a metal", "method": {"name": "r²SCAN", "program": "dft", "known_error": "In our tests on 21 metals, its reflectance near 633 nm missed the measured one by 4 percentage points in the median, but by 19 to 28 in copper, TiN and AuAl₂, and in an earlier test by 38 in VN."}, "notes": ["The spectrum is that of independent particles, without local fields or spin–orbit coupling. The free electrons' damping isn't calculated, but taken as 0.1 eV. The transitions between bands are smeared by 0.1 eV, and their lifetimes, which would smooth peaks and dips, are left out.", "A reflectance is a flat surface's at normal incidence, and the colour is that of its mirror reflection in daylight. They and ε are means over polarisations. The film is free-standing and has that mean ε, and the sunlight is AM1.5G. The sphere is far smaller than the wavelength, and a value for a range is a mean over photon energy. The dip is the lowest clear local minimum from 390 to 750 nm, and its place is only rough.", "These are the figures of the magnetic order that is given, and can change much with that order. The plasma energy and colour can be far off if the moments are false.", "The lowest plasmon is taken as the first energy at which ε₁ rises through zero with an ε₂ under 2, or under 5 if that zero is sharp. The strongest peak of energy loss can lie far higher. Over 8 eV ε₁ often grazes zero, so the plasmon can be many eV wide, and another zero could have counted. Its energy hasn't been tested against measurement.", "The remaining notes are on the crystal's structure and ground state.", "r²SCAN puts the magnetic metals Cr, Fe and Co too low in energy beside many of their compounds, so one that has been made can seem unstable, most of all where that element is among its competing phases.", "r²SCAN can give a metal moments that are too large, or that the real one lacks, and can choose the wrong order."], "caution": "The crystal's structure or ground state is in some doubt; see the notes after the results.", "values": {"unscreened_plasma_energy_of_free_electrons_eV": 1.71, "least_unscreened_plasma_energy_over_polarisations_eV": 1.66, "polarisation_of_plasmon_and_onset": "none, as they are those of the mean ε", "lowest_plasmon_eV": 14.52, "interband_onset_eV": null, "reflectance_percent": {"450 nm": 42, "550 nm": 43, "633 nm": 46, "650 nm": 47}, "permittivity_at_633_nm": {"ε1": 3.4, "ε2": 15}, "dip_in_reflectance": {"wavelength_nm": 410, "reflectance_percent": 40}, "interband_ε2": {"0.5 eV": 40, "0.75 eV": 33, "1 eV": 29, "1.25 eV": 22, "1.5 eV": 20, "2 eV": 15, "3 eV": 12, "5 eV": 8.7}, "colour_CIELAB": {"L*": 72, "a*": 2, "b*": 2, "C*": 3}, "sunlight_absorbed_by_an_opaque_piece_percent": 51, "daylight_through_a_10_nm_film_percent": 33, "width_of_hyperbolic_range_eV": 0.0, "absorption_of_a_small_sphere_in_water_um2_per_um3": {"400 to 700 nm": 15, "700 to 1350 nm": 6.1}, "mean_interband_ε2_from_800_to_2500_nm": 28}, "structure": {"cell": {"a": 7.759, "c": 3.985}, "sites": [["Sc", "3f", 0.3849, 0, 0], ["Sc", "3g", 0.7674, 0, 0.5], ["Fe", "1a", 0, 0, 0], ["Bi", "2d", "1/3", "2/3", 0.5]], "relaxed_in": "r²SCAN", "starting_structure": "a calculated one, made by putting other elements into a structure from the Materials Project or the Crystallography Open Database and relaxing it with the learned potential PET-OMat"}, "ground_state": {"method": "r²SCAN", "program": "dft", "energy_above_hull_meV_per_atom": 11, "magnetic_order": "ferromagnetic", "kind_of_order_is_decided_in_this_method": false}, "notes_on_the_results": {"notes": ["The free electrons' plasma energy is 1.71 eV (1.7 across c and 1.8 along c). The mean ε₁ first rises through zero at 0.19 eV, but with an ε₂ of 88 that is too damped to count as a plasmon. The lowest zero that is sharp, or has little loss, is the plasmon at 14.52 eV.", "The mean ε₂ of the transitions between bands is already over 1 at 0.3 eV, the lowest energy that is looked at, so no onset is given. A clear window, in which it stays under 1 just above the plasmon, is looked for only where the plasmon lies under 5 eV.", "At 633 nm, depending on the polarisation, it reflects 47% across c and 43% along c, a contrast of 5 points by the unrounded values.", "The absorption of a small sphere of it in water has no strong, clear peak between 0.5 and 5 eV, but rises to 57 μm² per μm³ by 5 eV. The sphere's plasmon needs ε₁ near −3.5 and a small ε₂.", "From 4.21 eV to 4.39 eV, ε₁ is negative for one polarisation and positive for another, and that is the widest of several such stretches. But to count as hyperbolic it has to be larger in size than ε₂ in both, and no such range is 0.05 eV wide. Within that stretch it comes nearest at 4.32 eV, where ε is −0.94 + 9.9i across c and 0.33 + 11i along c.", "The remaining notes are on the crystal's structure and ground state.", "The magnetic order is undecided, since the lowest states are too close to rank with confidence."]}, "run_times": {"this_property": ["r²SCAN single point with independent-particle optics (9 atoms, 624 k-points, 94 empty bands, k·p interpolation between the k-points, spin-polarised): 22 min on 16 vCPUs (AMD EPYC)."]}}